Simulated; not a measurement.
{"material": "amorphous SiO₂/largely crystalline HfO₂ with an oxide layer of 75% Zr and 25% Dy", "family": "dipole layers between amorphous silica and largely crystalline hafnia", "design": {"dopant": "Dy", "codopant": "Zr", "share": 75}, "added_cations_1e14_per_cm2": {"Dy": 1.81, "Zr": 5.44}, "method": "Learned potentials made this structure. NEP89 quenched the two films, and PET-MAD relaxed them, and then, with every mass set to 25 u, melted the middle of the stack at 5000 K, held it at 3200 K for 4.5 ps, cooled it to 1400 K in 9 ps and then to 100 K, and relaxed it. r²SCAN in our DFT code at 500 eV (PAW, Γ point, dipole correction) then relaxed it for up to 12 steps, towards 0.12 eV/Å. Atoms tagged 0 stayed where the potentials put them, and those tagged 2 moved as one body. The undoped stacks' and crystalline oxides' values were calculated beforehand in our DFT code, with the same PAW files. A threshold shift is the vacuum step of a blank, which is the same stack with a layer of HfO₂, less this stack's. The learned potential is poor for open 4f shells, so it melted Y in place of Dy, and only the DFT relaxation tells the two apart. There Dy is trivalent, with its 4f electrons held in the core, so their levels are left out of the gap.", "check_against_measurements": "This method missed its check: for six elements, differences between mean shifts were 0.32 V off, where 0.25 was allowed and predicting no change gives 0.44. That supports a large change's direction, and not its size. The other quantities are unchecked. Measured with Dy alone, in other stacks: about −0.25 V from a 1 nm cap, of which an unknown share reached the interface (Van Elshocht et al., Journal of Vacuum Science and Technology B 27, 209, 2009). No measured shift was compared for Zr.", "limits": "There is no silicon channel, gate metal or fixed charge, and the layer was put at the interface by hand. The potentials have no explicit long-range electrostatics. PET-MAD's energies favour large dipoles more than r²SCAN's do, so it probably exaggerates differences between layers. The slab's free faces can set its gap. The melt's height is fixed by an assumed volume for each oxide, which the added thickness mostly repeats.", "note": "This is one small glass. Its step scatters from glass to glass by 0.6 to 1.2 V, depending on the layer, so only the mean of many is a prediction. A state's shares are as our DFT code divides it among the atoms, and another division would give other shares.", "caution": "Some of these results are doubtful; see the notes after them.", "zero_of_the_shifts": "The blank only adds HfO₂ to HfO₂, which should shift nothing, yet its vacuum step lies 0.26 ± 0.05 V from that of the stack with no layer, for an unknown cause. So the zero of these shifts is unsure by about that much, and those from the blank were mostly more negative than the measured ones. This layer's mean shift is negative from the blank and positive from the stack with no layer, so the calculation doesn't show which way it moves a threshold.", "threshold_shift_of_all_cells_V": {"mean": -0.199, "standard_error": 0.063, "cells": 128, "mean_from_the_stack_with_no_layer": 0.065}, "r2SCAN": {"vacuum_step_hafnia_less_silica_eV": -0.85, "slab_gap_eV": 4.038, "highest_filled_state_shares": {"O": 0.95, "Si": 0.0, "Hf": 0.05, "Dy": 0.0, "Zr": 0.0}, "lowest_empty_state_shares": {"O": 0.36, "Si": 0.01, "Hf": 0.28, "Dy": 0.01, "Zr": 0.34}, "threshold_shift_V": -0.795, "largest_force_left_eV_per_angstrom": 0.119, "dopants": {"Dy": {"effective_coordination_number": 4.52, "oxygen_bond_angstrom": 2.233, "share_of_its_oxygens_on_Si": 0.2, "share_of_its_oxygens_on_Hf": 0.7}, "Zr": {"effective_coordination_number": 4.88, "oxygen_bond_angstrom": 2.059, "share_of_its_oxygens_on_Si": 0.3, "share_of_its_oxygens_on_Hf": 0.65}}, "Si_O_Si_bridges": 41, "oxygens_on_one_Si": 14, "O_O_bonds": 0}, "structure_from_the_learned_potentials": {"cell_angstrom": [10.5, 10.5, 29.0], "elements": "O Si Si O O Si Si O O Si O O Si O O O O O Si O O O O O O O O O Si O O Si O O O Si Si O O O Si O O O Si O O Si O O Si Si Si O Si O O O O Si O O Si Si Si O Si Si O O O O O O Hf O Hf Hf O O O O Hf Hf O Hf O O O O O O Hf Hf O O Hf Hf O O Hf O O Hf Hf O O O O Hf Hf O O Hf O O Hf O O O O O Hf O O Hf O Hf O Hf O O O O Hf O O O Hf O O O O Hf O O Dy Dy Zr O O Zr O O O O Zr Zr O O Zr O O O O O Zr", "tags": "01110100000101101000111101010101000000001111011110100011100101011101100111221122212122111222121122112212222111121121112212121211122222121122112111111111111111111111111", "positions_angstrom": [[0.079, 10.281, 7.618], [9.816, 2.703, 10.244], [7.367, 0.245, 14.915], [0.694, 3.475, 9.728], [1.404, 2.57, 7.415], [7.127, 3.755, 8.87], [5.028, 10.358, 6.983], [2.867, 2.865, 5.304], [10.083, 4.404, 7.638], [9.795, 4.608, 6.027], [2.537, 8.238, 8.387], [8.496, 3.294, 9.507], [1.362, 2.436, 5.793], [5.962, 5.386, 11.176], [7.543, 4.504, 14.045], [9.0, 10.304, 5.459], [6.436, 0.03, 10.847], [5.268, 10.115, 8.562], [1.043, 3.939, 8.214], [8.203, 4.44, 5.675], [8.224, 9.447, 9.228], [1.189, 7.984, 14.364], [3.256, 8.707, 11.531], [1.14, 9.442, 9.971], [4.459, 1.349, 6.679], [8.429, 6.451, 10.904], [0.972, 0.906, 5.403], [4.741, 1.107, 12.645], [0.024, 10.211, 5.981], [2.864, 0.939, 10.882], [4.045, 9.175, 6.45], [4.922, 4.285, 10.48], [6.815, 3.069, 7.459], [0.403, 8.743, 5.46], [2.076, 5.134, 7.82], [9.358, 0.05, 8.671], [3.682, 5.298, 8.041], [0.218, 3.483, 5.266], [10.279, 6.094, 5.577], [7.656, 1.917, 5.34], [6.982, 6.392, 10.211], [10.464, 5.958, 12.64], [6.246, 10.332, 15.997], [6.982, 2.338, 12.413], [0.621, 7.326, 6.2], [3.923, 5.213, 9.637], [4.155, 3.46, 11.687], [6.297, 0.859, 12.245], [1.406, 10.171, 12.521], [2.228, 7.192, 5.989], [10.11, 3.956, 16.701], [4.264, 2.882, 6.15], [7.805, 0.562, 6.204], [8.265, 0.832, 7.75], [2.228, 9.889, 11.152], [5.83, 3.219, 9.723], [7.022, 5.412, 8.888], [6.435, 10.212, 6.2], [4.238, 3.925, 7.408], [9.882, 6.971, 11.492], [4.31, 6.599, 7.288], [0.498, 7.015, 10.266], [3.308, 7.849, 6.998], [3.456, 1.89, 12.066], [1.068, 8.027, 9.096], [9.842, 1.098, 9.833], [7.058, 3.302, 5.888], [6.562, 9.512, 9.581], [9.621, 8.404, 12.191], [5.545, 3.432, 5.271], [0.199, 7.421, 7.784], [10.36, 2.589, 17.522], [8.966, 7.486, 20.252], [5.21, 6.247, 13.542], [4.196, 3.722, 22.208], [0.314, 3.724, 23.683], [3.661, 8.978, 19.514], [1.608, 6.325, 18.299], [5.612, 5.477, 21.725], [3.082, 5.472, 21.92], [2.756, 0.22, 23.731], [6.932, 3.924, 19.354], [6.86, 1.971, 23.309], [0.14, 2.006, 19.48], [8.333, 5.472, 21.92], [6.861, 8.97, 23.309], [5.162, 5.551, 17.29], [8.433, 8.957, 18.297], [9.348, 6.636, 15.471], [8.005, 7.22, 23.732], [5.565, 3.725, 23.68], [5.609, 1.974, 21.723], [3.404, 4.88, 16.284], [1.611, 8.969, 23.31], [10.179, 3.63, 15.042], [2.572, 3.001, 16.265], [1.611, 5.47, 23.311], [4.197, 7.222, 22.21], [10.125, 6.44, 18.534], [9.633, 3.723, 20.057], [1.61, 1.971, 23.308], [0.315, 0.224, 23.682], [6.922, 10.383, 13.382], [9.448, 3.722, 22.208], [9.447, 7.223, 22.209], [0.314, 7.226, 23.685], [0.36, 1.975, 21.725], [7.793, 1.77, 15.028], [9.952, 0.167, 19.914], [8.547, 5.392, 19.374], [5.134, 5.351, 19.354], [3.083, 8.971, 21.92], [3.943, 8.586, 15.101], [8.731, 2.825, 13.541], [8.006, 0.22, 23.731], [5.126, 1.952, 17.919], [5.323, 8.748, 16.56], [1.95, 1.604, 18.96], [2.755, 7.218, 23.733], [3.082, 1.973, 21.919], [6.881, 6.527, 19.298], [8.332, 8.972, 21.92], [8.924, 8.273, 16.466], [2.757, 3.721, 23.734], [1.759, 8.092, 19.422], [9.446, 0.222, 22.207], [4.176, 0.247, 20.133], [6.0, 2.129, 19.673], [5.524, 8.777, 18.582], [4.196, 0.222, 22.208], [5.564, 0.226, 23.681], [0.362, 5.476, 21.726], [8.333, 1.973, 21.919], [5.564, 7.225, 23.684], [10.319, 8.718, 19.338], [0.361, 8.975, 21.724], [10.094, 1.301, 13.654], [3.003, 4.956, 18.415], [6.861, 5.47, 23.31], [5.611, 8.975, 21.726], [4.219, 7.094, 20.095], [4.517, 3.588, 20.141], [8.007, 3.72, 23.733], [7.113, 8.866, 19.827], [9.642, 3.05, 11.785], [2.552, 5.57, 14.496], [6.99, 5.374, 16.066], [3.447, 7.457, 13.332], [0.548, 6.013, 14.541], [0.851, 5.063, 16.677], [2.427, 2.279, 13.234], [10.31, 9.76, 13.518], [2.848, 0.605, 15.706], [0.313, 8.723, 17.289], [6.927, 7.587, 16.274], [0.665, 10.378, 15.295], [1.387, 1.782, 14.841], [5.668, 4.399, 13.377], [2.592, 7.07, 16.789], [7.026, 0.323, 19.875], [2.067, 9.101, 16.028], [6.336, 7.88, 9.92], [3.38, 9.68, 17.617], [8.699, 4.61, 17.279], [8.625, 9.667, 15.08], [5.022, 4.103, 15.189], [3.305, 1.464, 17.525]]}, "structure_after_r2SCAN": {"cell_angstrom": [10.5, 10.5, 29.0], "elements": "O Si Si O O Si Si O O Si O O Si O O O O O Si O O O O O O O O O Si O O Si O O O Si Si O O O Si O O O Si O O Si O O Si Si Si O Si O O O O Si O O Si Si Si O Si Si O O O O O O Hf O Hf Hf O O O O Hf Hf O Hf O O O O O O Hf Hf O O Hf Hf O O Hf O O Hf Hf O O O O Hf Hf O O Hf O O Hf O O O O O Hf O O Hf O Hf O Hf O O O O Hf O O O Hf O O O O Hf O O Dy Dy Zr O O Zr O O O O Zr Zr O O Zr O O O O O Zr", "tags": "01110100000101101000111101010101000000001111011110100011100101011101100111221122212122111222121122112212222111121121112212121211122222121122112111111111111111111111111", "positions_angstrom": [[0.079, 10.281, 7.618], [9.814, 2.698, 10.241], [7.294, 0.117, 14.841], [0.69, 3.477, 9.727], [1.404, 2.57, 7.415], [7.129, 3.755, 8.865], [5.028, 10.358, 6.983], [2.867, 2.865, 5.304], [10.083, 4.404, 7.638], [9.795, 4.608, 6.027], [2.537, 8.238, 8.387], [8.495, 3.304, 9.512], [1.362, 2.436, 5.793], [5.983, 5.376, 11.129], [7.517, 4.401, 14.031], [9.0, 10.304, 5.459], [6.431, 0.022, 10.802], [5.268, 10.115, 8.562], [1.043, 3.939, 8.214], [8.203, 4.44, 5.675], [8.226, 9.44, 9.212], [1.139, 7.83, 14.264], [3.212, 8.657, 11.454], [1.08, 9.41, 9.967], [4.459, 1.349, 6.679], [8.44, 6.405, 10.81], [0.972, 0.906, 5.403], [4.684, 1.095, 12.563], [0.024, 10.211, 5.981], [2.808, 0.907, 10.817], [4.045, 9.175, 6.45], [4.923, 4.284, 10.46], [6.815, 3.069, 7.459], [0.403, 8.743, 5.46], [2.076, 5.134, 7.82], [9.358, 0.05, 8.671], [3.682, 5.298, 8.041], [0.218, 3.483, 5.266], [10.279, 6.094, 5.577], [7.656, 1.917, 5.34], [6.98, 6.375, 10.156], [10.416, 5.839, 12.558], [6.208, 10.125, 15.926], [6.948, 2.286, 12.375], [0.621, 7.326, 6.2], [3.918, 5.22, 9.633], [4.124, 3.44, 11.626], [6.238, 0.826, 12.197], [1.423, 10.138, 12.535], [2.228, 7.192, 5.989], [10.134, 3.795, 16.625], [4.264, 2.882, 6.15], [7.805, 0.562, 6.204], [8.265, 0.832, 7.75], [2.197, 9.86, 11.132], [5.832, 3.216, 9.709], [7.008, 5.405, 8.827], [6.435, 10.212, 6.2], [4.238, 3.925, 7.408], [9.886, 6.883, 11.427], [4.31, 6.599, 7.288], [0.54, 6.944, 10.24], [3.308, 7.849, 6.998], [3.4, 1.877, 11.991], [1.072, 7.998, 9.096], [9.841, 1.102, 9.822], [7.058, 3.302, 5.888], [6.564, 9.497, 9.554], [9.635, 8.321, 12.11], [5.545, 3.432, 5.271], [0.199, 7.421, 7.784], [10.373, 2.395, 17.383], [8.853, 7.218, 20.11], [5.097, 6.098, 13.478], [4.145, 3.435, 22.061], [0.263, 3.438, 23.536], [3.641, 8.734, 19.371], [1.674, 6.089, 18.254], [5.56, 5.19, 21.578], [3.031, 5.185, 21.773], [2.705, -0.066, 23.584], [6.889, 3.635, 19.198], [6.809, 1.684, 23.162], [0.096, 1.717, 19.349], [8.282, 5.186, 21.774], [6.81, 8.684, 23.162], [5.1, 5.389, 17.131], [8.391, 8.682, 18.162], [9.318, 6.463, 15.428], [7.954, 6.934, 23.585], [5.514, 3.438, 23.533], [5.558, 1.688, 21.576], [3.36, 4.697, 16.142], [1.56, 8.683, 23.163], [10.144, 3.557, 14.955], [2.525, 2.797, 16.146], [1.56, 5.184, 23.164], [4.146, 6.935, 22.063], [10.245, 6.116, 18.635], [9.572, 3.411, 19.928], [1.559, 1.684, 23.162], [0.264, -0.062, 23.535], [6.798, 10.31, 13.32], [9.397, 3.435, 22.062], [9.396, 6.937, 22.062], [0.263, 6.94, 23.538], [0.309, 1.689, 21.578], [7.739, 1.636, 14.979], [9.91, -0.122, 19.758], [8.536, 5.124, 19.285], [5.092, 5.074, 19.199], [3.032, 8.684, 21.774], [3.872, 8.404, 14.974], [8.703, 2.726, 13.526], [7.955, -0.066, 23.584], [5.096, 1.698, 17.765], [5.264, 8.524, 16.429], [1.9, 1.317, 18.822], [2.704, 6.932, 23.586], [3.031, 1.687, 21.772], [6.858, 6.21, 19.045], [8.281, 8.686, 21.773], [8.847, 8.142, 16.306], [2.706, 3.434, 23.587], [1.747, 7.922, 19.27], [9.395, -0.064, 22.06], [4.15, -0.007, 19.992], [5.956, 1.865, 19.531], [5.481, 8.492, 18.436], [4.145, -0.064, 22.061], [5.513, -0.061, 23.534], [0.311, 5.19, 21.579], [8.282, 1.686, 21.772], [5.513, 6.938, 23.537], [10.269, 8.414, 19.208], [0.31, 8.688, 21.578], [10.046, 1.178, 13.619], [3.03, 4.673, 18.28], [6.81, 5.184, 23.163], [5.56, 8.688, 21.579], [4.152, 6.807, 19.933], [4.467, 3.302, 19.992], [7.956, 3.434, 23.586], [7.065, 8.605, 19.689], [9.638, 2.997, 11.788], [2.477, 5.421, 14.387], [6.994, 5.205, 16.06], [3.35, 7.31, 13.216], [0.488, 5.834, 14.46], [0.873, 4.898, 16.605], [2.373, 2.259, 13.152], [10.288, 9.642, 13.473], [2.822, 0.395, 15.543], [0.25, 8.425, 17.162], [6.885, 7.405, 16.097], [0.588, 10.202, 15.282], [1.382, 1.601, 14.752], [5.652, 4.277, 13.328], [2.61, 6.862, 16.707], [6.984, 0.044, 19.73], [2.015, 8.889, 15.936], [6.34, 7.866, 9.88], [3.358, 9.483, 17.481], [8.734, 4.439, 17.221], [8.558, 9.539, 14.924], [4.963, 3.885, 15.083], [3.27, 1.247, 17.387]]}, "notes_on_the_results": {"known_limit": "Where our DFT code holds a lanthanide's 4f shell in the core, it uses pslibrary's PAW files with an added f projector. That projector was set by agreement with VASP, so a repeat in VASP isn't wholly independent. "}, "run_times": ["melt and quench of 2 cells with the learned potential PET-MAD, 64 runs (167 atoms): 2,020 to 5,222 s each on 4 vCPUs (AMD EPYC, Intel Xeon).", "r²SCAN relaxation in our DFT code, 128 runs (167 atoms): 122 to 805 s each on 16 vCPUs (AMD EPYC, Intel Xeon).", "HSE06 single point in our DFT code, 4 runs (167 atoms): 458 to 646 s each on 16 vCPUs (AMD EPYC)."]}